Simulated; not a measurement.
{"formula": "Mg3PtAg2", "space_group": "P-3m1", "property": "Bader charges", "method": {"name": "r²SCAN, with Bader's analysis of the density", "program": "our DFT code", "known_error": "In our tests on over 100 crystals, our DFT code's and VASP's mean charges of an element differed by 0.01 e in the median, and by about 0.3 e at most, in perchlorates, where our DFT code's match a calculation with all the electrons."}, "notes": ["Sites are numbered by element in the order of the structure's list, and are given only where an element's atoms differ by 0.05 e or more.", "A Bader charge is not an oxidation state: in a salt it's usually smaller, and in an alloy it also counts how the atoms share the space.", "Our own script averages the atoms' charges, and gives any maximum of the density on a bond between two like atoms of a non-metal or metalloid to those atoms.", "Electrons between the atoms, as in an electride, count as an atom's unless the density has a maximum there.", "The values leave out spin–orbit coupling."], "values": {"mean_charges_e": {"Mg": 1.59, "Pt": -2.35, "Ag": -1.2}, "charges_of_unlike_sites_e": {"Ag1": -0.95, "Ag2": -1.45, "Ag3": -1.21}, "mean_basin_volumes_Å3": {"Mg": 5.8, "Pt": 32.6, "Ag": 26.2}}, "structure": {"cell": {"a": 4.58, "c": 11.261}, "sites": [["Mg", "2c", 0, 0, 0.2424], ["Mg", "2d", "1/3", "2/3", 0.0828], ["Mg", "2d", "1/3", "2/3", 0.5911], ["Pt", "2d", "1/3", "2/3", 0.8354], ["Ag", "1a", 0, 0, 0], ["Ag", "1b", 0, 0, 0.5], ["Ag", "2d", "1/3", "2/3", 0.3335]], "relaxed_in": "r²SCAN", "starting_structure": "a calculated one from the Alexandria database"}, "ground_state": {"method": "r²SCAN", "program": "our DFT code", "energy_above_hull_meV_per_atom": 5, "magnetic_order": "none"}, "run_times": {"this_property": ["Our DFT code, r²SCAN single point with Bader charges (12 atoms, 605 k-points): 33 s on 4 vCPUs (AMD EPYC)."]}}